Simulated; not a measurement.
{"formula": "BeSe", "space_group": "P6_3mc", "property": "point defect", "of": {"defect": "Se vacancy"}, "method": {"name": "DD-RSH-CAM supercell at one k-point, with the atoms held where r²SCAN left them after a search in PBEsol, and corrected for its size", "program": "VASP 6.6.1, with our DFT code for the band gap and the permittivities, and pydefect 0.10.1 for the correction", "known_error": "Seven anion vacancies' levels were 0.2 eV from measured ones on average."}, "notes": ["Charges from +2 to −4 were calculated, in a supercell of 56 atoms whose images lie 9.6 Å apart. There, at one mean-value k-point, away from Γ, VASP relaxed 23 defect structures with PBEsol, and then, with r²SCAN, the best at each charge that the defect held. A relaxation stops, often at its first step in the second functional, once it is predicted to gain under 4 meV more in the first or 8 meV in the second, and that gain is counted. One that runs out of steps may have up to 50 meV left. The size correction (after Kumagai and Oba) uses a static permittivity of 7.3 to 7.7 by axis.", "The remaining notes are on the crystal's structure and ground state.", "The gap in r²SCAN is typically 20 to 30% too narrow, by our tests."], "caution": "Some of these results are doubtful; see the notes after them.", "structure": {"cell": {"a": 3.64, "c": 6.004}, "sites": [["Be", "2b", "1/3", "2/3", 0], ["Se", "2b", "1/3", "2/3", 0.3738]], "relaxed_in": "r²SCAN", "starting_structure": "a calculated one from the Alexandria database"}, "values": {"host_band_gap_eV": 4.57, "stable_charges": [2, 1, 0, -2], "further_charges_may_be_stable": true, "transition_levels": [{"charges": "+2/+1", "above_valence_band_eV": 2.1, "below_conduction_band_eV": 2.47}, {"charges": "+1/0", "above_valence_band_eV": 2.17, "below_conduction_band_eV": 2.41}, {"charges": "0/-2", "above_valence_band_eV": 3.68, "below_conduction_band_eV": 0.9}]}, "ground_state": {"method": "r²SCAN", "program": "our DFT code", "energy_above_hull_meV_per_atom": 7, "magnetic_order": "none"}, "notes_on_the_results": {"notes": ["VASP then ran DD-RSH-CAM on six of the defect's structures and on the perfect cell, with the atoms held. Those are the states that were stable in r²SCAN or might become so, and the hybrid hasn't tested any other charge. The valence-band top is the perfect cell's highest level, moved by r²SCAN's step from its k-point to the true top, and the gap of 4.6 eV is DD-RSH-CAM's by our DFT code. DD-RSH-CAM's share of exact exchange falls from 100% at short range to 18% at long range, which is the inverse of the crystal's electronic permittivity, and is half way between at 0.4 Å.", "The study in r²SCAN has these doubts. A charge more negative than −2 would be unusual for this defect, and isn't counted. Whether a charge more negative than −2 is stable isn't known, since that turns on an energy that this method can't give. The hybrid ran only on its structures, so a level beside a charge of −3 isn't settled here either.", "As the Fermi level rises through the gap, the defect's charge seems to go from +2 to +1, then 0, then −2, then −3. (+2/+1) lies 2.10 eV above the valence-band top and 2.47 eV below the conduction-band bottom. (+1/0) lies 2.17 eV above the valence-band top and 2.41 eV below the conduction-band bottom. (0/−2) lies 3.68 eV above the valence-band top and 0.90 eV below the conduction-band bottom. It takes more than one electron at once (negative U), and there the charge −1 lies 0.22 eV higher. (−2/−3) isn't settled, and came out 4.18 eV above the valence-band top and 0.40 eV below the conduction-band bottom.", "Counting from the valence-band top, the study from r²SCAN's energies, in HSE06's gap of 4.1 eV, has (+2/+1) at 1.66 eV; (+1/0) at 1.71 eV; (0/−2) at 3.31 eV; (−2/−3) at 3.82 eV. That puts (+2/+1) 2.47 eV, (+1/0) 2.41 eV, (0/−2) 0.81 eV and (−2/−3) 0.30 eV below HSE06's conduction-band bottom. Not all of that study's levels are settled.", "At a charge of +2, its 4 nearest Be (at first 2.24 Å away) move about 0.55 Å outwards. At a charge of +1, with one unpaired electron and 67% of the atoms' spin on four Be, its 4 nearest Be (at first 2.24 Å away) move about 0.25 Å outwards. At a charge of 0, its 4 nearest Be (at first 2.24 Å away) move about 0.2 Å inwards. At a charge of −2, one Be atom nearby moves 2.1 Å, into the empty site, and then has 3 Be at 2.04 to 2.29 Å. At a charge of −3, with one unpaired electron and 80% of the atoms' spin on three Be, one Be atom nearby moves 2.3 Å, into the empty site, and then has 3 Be at 2.04 to 2.11 Å.", "At a charge of −3 the defect has more electrons than its kind usually holds. The extra electrons may be trapped on the host's atoms beside it, and no run shows whether they would be lower if trapped far away.", "At a charge of −2 and −3 it has in effect become Be on Se's site beside a vacancy of Be. No barrier to that change was calculated, so a plain vacancy may persist, with other levels. Only the nearest neighbours are listed, so longer bonds may be left out.", "The charge +1 is stable by only 0.03 eV, which is within this method's error, so it may not be stable at all.", "The remaining notes are on the crystal's structure and ground state.", "The crystal lies 7 meV per atom above another structure of this formula, one from the Materials Project in space group F-43m."]}, "run_times": {"this_property": ["Our DFT code, r²SCAN DFPT permittivity and Born charges with their ground state (4 atoms, 196 k-points, further k-points of its own for the field's response): 13 s on 4 vCPUs (AMD EPYC).", "Our DFT code, RPA@r²SCAN dielectric matrix at one q-point with its ground state (4 atoms, 18 k-points, 618 empty bands, 150 eV screening cutoff): 27 s on 4 vCPUs (Intel Xeon).", "Our DFT code, DD-RSH-CAM single point (4 atoms, 75 k-points): 11 s on 16 vCPUs (Intel Xeon).", "Our DFT code, DD-RSH-CAM's screened stand-in single point with band energies (4 atoms, 75 k-points, bands at 4 k-points): 17 s on 16 vCPUs (Intel Xeon).", "Our DFT code, r²SCAN single point (4 atoms, 196 k-points): 4 s on 4 vCPUs (Intel Xeon).", "Our DFT code, HSE06 single point with band energies (4 atoms, 75 k-points, bands at 4 k-points): 7 s on 16 vCPUs (AMD EPYC).", "Our DFT code, r²SCAN single point with band energies (4 atoms, 320 k-points, bands at 4 k-points): 4 s on 4 vCPUs (Intel Xeon).", "Our DFT code, r²SCAN DFPT Γ-point phonons, permittivity and Born charges with their ground state (4 atoms, 196 k-points, further k-points of its own for the field's response): 19 s on 4 vCPUs (AMD EPYC).", "pydefect, finite-size charge corrections, 29 runs: 2 to 4 s each on 4 vCPUs, summing to 84 s.", "Its runs, timed or not, include those on the perfect crystal, and the semilocal search for the defect's structures."]}}